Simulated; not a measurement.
{"formula": "DyCuSi", "space_group": "P6_3/mmc", "property": "surface energy and work function", "of": {"face": "(1 0 -1 0)", "terminations": ["2 Dy, with CuSi at 1.19 Å beneath it as cut", "CuSi, with CuSi at 1.18 Å beneath it as cut"]}, "method": {"name": "r²SCAN on a slab", "program": "our DFT code", "known_error": "In our r²SCAN tests, work functions were 0.2 eV too low on average and up to 0.7 (37 faces of 16 crystals), and five elements' mean surface energies within 21% of measurement; compounds' are untested."}, "notes": ["The surface stress is rough: in our test on one face of a metal, it went from 0.8 to 1.9 N/m with the mesh and the thickness.", "The cut breaks 19.3 Dy–Cu (3.03 Å), 19.3 Dy–Si (3.03 Å) and 6.4 Cu–Si (2.37 Å) bonds per nm², for the two new faces together.", "The slab's two sides differ, so its energy and stress are their means, and any pair of numbers is in the order of the terminations.", "The slab is bare and stoichiometric. A learned potential (PET-OMat) chose its cut and starting positions, from which r²SCAN relaxed it, with its middle held. A reconstruction may have been missed, and no other thickness was tried.", "The remaining notes are on the crystal's structure and ground state.", "Dy is calculated as trivalent, with its 4f electrons held in the core, so their moment and levels are left out. Its PAW file is pslibrary's, regenerated with an added f projector that was set by agreement with VASP."], "caution": "The crystal's structure or ground state is in some doubt; see the notes after the results.", "structure": {"cell": {"a": 4.105, "c": 7.566}, "sites": [["Dy", "2a", 0, 0, 0], ["Cu", "2c", "1/3", "2/3", 0.25], ["Si", "2d", "1/3", "2/3", 0.75]], "relaxed_in": "r²SCAN", "starting_structure": "a measured one from the Crystallography Open Database", "slab": {"atoms": 24, "thickness_A": 14.2, "surface_cell": {"a": 4.1, "b": 7.57, "gamma": 90.0}}}, "values": {"mean_surface_energy_J_per_m2": 1.98, "work_function_eV": [2.72, 4.67], "mean_tensile_surface_stress_averaged_over_directions_N_per_m": 1.1, "outer_atoms_move_out_from_slab_middle_A": [{"Dy": -0.24}, {"Cu": -0.21, "Si": -0.15}]}, "ground_state": {"method": "r²SCAN", "program": "our DFT code", "energy_above_hull_meV_per_atom": 0, "magnetic_order_without_4f_moments": "none"}, "notes_on_the_results": {"notes": ["Relaxing forms new Cu–Si bonds of 2.41 Å in place of severed ones.", "Another cut of this face gives 1.96 J/m².", "The remaining notes are on the crystal's structure and ground state.", "Learned potentials relaxed some other structures of this formula and put them higher, and DFT didn't calculate them, so one may still be lower."]}, "run_times": {"this_property": ["The learned potential PET-OMat, first guess at the structure, which DFT may not use (6 atoms): 16 s on 4 vCPUs (AMD EPYC).", "The learned potential PET-OMat, screening and relaxations of candidate slabs, 3 runs (at most 112 atoms): from 26 s (1 face) to 3.2 min (13 faces) on 16 vCPUs (Intel Xeon), summing to 4.7 min.", "Our DFT code, r²SCAN relaxation in a fixed cell, 5 runs (cell with vacuum): from 14 s (12 atoms, 81 k-points, 6 steps) to 51 s (24 atoms, 45 k-points, 7 steps) on 16 vCPUs, summing to 2.8 min.", "Our DFT code, r²SCAN single point, 5 runs: from 18 s (12 atoms, 1,008 k-points) to 70 s (24 atoms, 112 k-points, cell with vacuum) on 16 vCPUs, summing to 4.3 min.", "Our DFT code, r²SCAN single point, 4 runs: from 16 s (6 atoms, 1,764 k-points) to 90 s (6 atoms, 2,184 k-points) on 4 vCPUs (Intel Xeon), summing to 3.7 min.", "Together these used 3.4 vCPU-hours.", "These runs were for 5 cuts of its faces together."]}}